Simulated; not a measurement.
{"formula": "NH4BeF3", "space_group": "P2_1/c", "property": "electric field gradients and quadrupole couplings", "method": {"name": "r²SCAN+rVV10", "program": "dft", "known_error": "In our tests on 74 crystals, 83 quadrupole couplings of various elements lay typically 10% from the measured ones, and within 25% four times in five, though small ones can be far off."}, "notes": ["The gradients are for atoms at rest. Vzz is the tensor's principal value of largest size. A coupling is the size of eQVzz/h, for the isotope's tabulated quadrupole moment Q (Stone, IAEA, INDC(NDS)-0833, 2021). A site's number counts its element's sites in the structure's order.", "Our tests had no ²H, and no ¹⁴N in a molecule. Where water or a CH₃, NH₃ or NH₄ group turns, a measured coupling is an average, and can be far smaller.", "The remaining notes are on the crystal's structure and ground state.", "The gap in r²SCAN+rVV10 is typically 20 to 30% too narrow, by our tests."], "structure": {"cell": {"a": 5.699, "b": 4.561, "c": 13.392, "beta": 114.58}, "sites": [["N", "4e", 0.1692, 0.2243, 0.3993], ["H", "4e", 0.0571, 0.0397, 0.3885], ["H", "4e", 0.0606, 0.0874, 0.8867], ["H", "4e", 0.2574, 0.2183, 0.347], ["H", "4e", 0.3141, 0.2279, 0.4782], ["Be", "4e", 0.4162, 0.1569, 0.1787], ["F", "4e", 0.1277, 0.2213, 0.1298], ["F", "4e", 0.4507, 0.738, 0.3934], ["F", "4e", 0.4539, 0.6848, 0.7056]], "relaxed_in": "r²SCAN+rVV10", "starting_structure": "a measured one from the Crystallography Open Database"}, "values": {"sites": {"N": {"Vzz_1e21_V_per_m2": 0.92, "asymmetry": 0.33, "Vzz_axis": "towards a neighbouring H", "isotope": "14N", "quadrupole_coupling_size_MHz": 0.453, "highest_NQR_line_MHz": 0.377}, "H1": {"Vzz_1e21_V_per_m2": 2.78, "asymmetry": 0.02, "isotope": "2H", "quadrupole_coupling_size_MHz": 0.192, "highest_NQR_line_MHz": 0.145}, "H2": {"Vzz_1e21_V_per_m2": 2.73, "asymmetry": 0.01, "isotope": "2H", "quadrupole_coupling_size_MHz": 0.189, "highest_NQR_line_MHz": 0.142}, "H3": {"Vzz_1e21_V_per_m2": 3.34, "asymmetry": 0.01, "isotope": "2H", "quadrupole_coupling_size_MHz": 0.231, "highest_NQR_line_MHz": 0.174}, "H4": {"Vzz_1e21_V_per_m2": 2.59, "asymmetry": 0.02, "isotope": "2H", "quadrupole_coupling_size_MHz": 0.179, "highest_NQR_line_MHz": 0.135}, "Be": {"Vzz_1e21_V_per_m2": -0.34, "asymmetry": 0.71, "isotope": "9Be", "quadrupole_coupling_size_MHz": 0.434, "highest_NQR_line_MHz": 0.234}, "F1": {"Vzz_1e21_V_per_m2": 5.16, "asymmetry": 0.42}, "F2": {"Vzz_1e21_V_per_m2": 4.93, "asymmetry": 0.5}, "F3": {"Vzz_1e21_V_per_m2": 7.76, "asymmetry": 0.34}}}, "ground_state": {"method": "r²SCAN+rVV10", "program": "dft", "energy_above_hull_meV_per_atom": 0, "magnetic_order": "none"}, "notes_on_the_results": {"notes": ["By Löwdin's projections, N's p orbital along the axis of Vzz holds 1.39 electrons, and the two across it 1.42 each on average. These counts move charge from anions to cations, so they compare only between sites with like neighbours, and to about 0.03 electron. In our tests an imbalance of under 0.2 electron followed the gradient poorly.", "The remaining notes are on the crystal's structure and ground state.", "Its volume ends 7% smaller than in the measured structure from which it began. The calculation leaves out thermal and zero-point expansion.", "The crystal's relaxation began in space group Pc with 36 atoms in the primitive cell, and ended within 0.03 Å of the higher symmetry of space group P2_1/c."]}, "run_times": {"this_property": ["r²SCAN+rVV10 single point with electric field gradients (36 atoms, 120 k-points): 13 s on 16 vCPUs (AMD EPYC).", "r²SCAN+rVV10 single point (36 atoms, 120 k-points): 18 s on 16 vCPUs (AMD EPYC).", "Together these used 8.3 vCPU-minutes."]}}